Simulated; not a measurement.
{"material": "amorphous SiO₂/largely crystalline HfO₂ with an oxide layer of 50% Sn and 50% Sr", "family": "dipole layers between amorphous silica and largely crystalline hafnia", "design": {"dopant": "Sr", "codopant": "Sn", "share": 50}, "added_cations_1e14_per_cm2": {"Sn": 3.63, "Sr": 3.63}, "method": "Learned potentials made this structure. NEP89 quenched the two films, and PET-MAD relaxed them, and then, with every mass set to 25 u, melted the middle of the stack at 5000 K, held it at 3200 K for 4.5 ps, cooled it to 1400 K in 9 ps and then to 100 K, and relaxed it. r²SCAN at 500 eV (PAW, Γ point, dipole correction) then relaxed it for up to 12 steps, towards 0.12 eV/Å. Atoms tagged 0 stayed where the potentials put them, and those tagged 2 moved as one body. The undoped stacks' and crystalline oxides' values were calculated beforehand in the DFT code, with the same PAW files. A threshold shift is the vacuum step of a blank, which is the same stack with a layer of HfO₂, less this stack's.", "check_against_measurements": "This method missed its check: for six elements, differences between mean shifts were 0.32 V off, where 0.25 was allowed and predicting no change gives 0.44. That supports a large change's direction, and not its size. The other quantities are unchecked. No measured shift was compared for Sn. Measured with Sr alone, in other stacks: the most negative of five caps of unknown dose (Kirsch et al., Applied Physics Letters, 2008), whose shifts were 0.25 to 0.6 V in size (Sivasubramani et al., VLSI Symposium 2007).", "limits": "There is no silicon channel, gate metal or fixed charge, and the layer was put at the interface by hand. The potentials have no explicit long-range electrostatics. PET-MAD's energies favour large dipoles more than r²SCAN's do, so it probably exaggerates differences between layers. The slab's free faces can set its gap. The melt's height is fixed by an assumed volume for each oxide, which the added thickness mostly repeats.", "note": "This is one small glass. Its step scatters from glass to glass by 0.6 to 1.2 V, depending on the layer, so only the mean of many is a prediction. A state's shares are as the DFT code divides it among the atoms, and another division would give other shares.", "zero_of_the_shifts": "The blank only adds HfO₂ to HfO₂, which should shift nothing, yet its vacuum step lies 0.26 ± 0.05 V from that of the stack with no layer, for an unknown cause. So the zero of these shifts is unsure by about that much, and those from the blank were mostly more negative than the measured ones.", "threshold_shift_of_all_cells_V": {"mean": -0.624, "standard_error": 0.077, "cells": 123, "mean_from_the_stack_with_no_layer": -0.378}, "r2SCAN": {"vacuum_step_hafnia_less_silica_eV": 0.286, "slab_gap_eV": 3.11, "highest_filled_state_shares": {"O": 0.95, "Si": 0.0, "Hf": 0.05, "Sn": 0.0, "Sr": 0.0}, "lowest_empty_state_shares": {"O": 0.61, "Si": 0.06, "Hf": 0.03, "Sn": 0.25, "Sr": 0.06}, "threshold_shift_V": -2.213, "largest_force_left_eV_per_angstrom": 0.112, "dopants": {"Sn": {"effective_coordination_number": 5.12, "oxygen_bond_angstrom": 2.019, "share_of_its_oxygens_on_Si": 0.3, "share_of_its_oxygens_on_Hf": 0.65}, "Sr": {"effective_coordination_number": 4.64, "oxygen_bond_angstrom": 2.488, "share_of_its_oxygens_on_Si": 0.35, "share_of_its_oxygens_on_Hf": 0.65}}, "Si_O_Si_bridges": 43, "oxygens_on_one_Si": 9, "O_O_bonds": 0}, "structure_from_the_learned_potentials": {"cell_angstrom": [10.5, 10.5, 29.0], "elements": "O O O O Si O O Si Si Si O O Si O O O O Si Si O O O O O Si Si O Si O O O O O Si Si Si O Si Si Si Si O O O O O O Si O O O O O O O O O O Si Si Si O O Si O O Si O O O Si O O O O O Hf O O Hf O O O O Hf O O O O O O O Hf O Hf O Hf O O Hf O O Hf Hf Hf Hf O Hf Hf O O Hf O O Hf O O O O O O Hf Hf O Hf O O O O O Hf Hf Hf O O Hf O Hf O O Hf O O O O Sn O Sr Sr O O O O O Sn Sn Sr Sn O O O O Sr O", "tags": "10110100000110001001000101100101011111111000110110010101111011101001000121111222212212211111221112221112111221121212212121112112121222221221122211111111111111111111", "positions_angstrom": [[10.424, 5.564, 10.458], [8.428, 9.501, 7.336], [1.234, 2.599, 9.526], [5.215, 8.319, 16.252], [6.46, 1.243, 5.86], [9.919, 1.847, 11.202], [7.334, 5.438, 5.577], [0.918, 10.482, 6.374], [5.293, 10.36, 8.105], [8.407, 6.592, 6.035], [3.147, 2.494, 5.943], [8.998, 4.328, 12.325], [6.717, 9.968, 10.453], [2.041, 4.934, 5.913], [6.105, 4.55, 7.827], [6.341, 0.931, 7.452], [5.364, 10.47, 9.696], [0.314, 2.493, 8.187], [7.405, 8.448, 8.032], [1.804, 9.916, 10.253], [0.814, 1.424, 7.097], [8.409, 8.034, 5.205], [5.873, 8.886, 7.643], [4.81, 5.66, 9.488], [0.693, 5.272, 6.781], [4.674, 8.829, 12.053], [6.514, 3.796, 12.052], [3.574, 0.929, 5.988], [9.287, 2.164, 8.58], [4.064, 3.011, 12.863], [3.861, 0.274, 7.464], [0.806, 9.918, 12.925], [2.281, 0.068, 5.476], [0.671, 9.419, 9.203], [4.607, 6.212, 13.613], [10.38, 5.039, 12.006], [0.889, 5.74, 17.848], [0.939, 6.475, 9.593], [9.146, 1.185, 9.908], [10.258, 5.982, 14.755], [1.927, 10.32, 11.864], [7.872, 6.982, 7.528], [10.147, 10.115, 5.426], [5.003, 0.852, 5.19], [6.153, 9.544, 11.915], [0.291, 7.935, 9.662], [0.218, 3.897, 7.446], [4.958, 3.68, 11.803], [3.267, 5.916, 14.372], [9.927, 5.966, 6.01], [1.153, 6.205, 8.009], [4.454, 7.892, 10.753], [7.592, 0.254, 5.2], [3.455, 9.834, 12.235], [3.555, 4.084, 7.954], [4.817, 3.224, 10.2], [4.423, 5.516, 11.99], [6.908, 0.126, 14.883], [0.957, 2.474, 11.13], [6.264, 4.364, 6.195], [3.955, 6.379, 10.592], [9.884, 10.334, 9.496], [2.373, 6.349, 10.365], [4.898, 4.13, 8.867], [1.975, 1.469, 11.844], [6.743, 2.852, 5.745], [3.355, 4.049, 6.328], [1.025, 3.838, 11.999], [0.94, 9.397, 7.578], [4.732, 4.597, 5.64], [8.635, 9.6, 5.727], [7.429, 8.738, 9.653], [4.619, 9.521, 21.995], [9.589, 0.944, 15.979], [3.586, 2.379, 18.444], [8.69, 5.535, 14.855], [7.269, 1.692, 16.429], [7.388, 0.775, 23.754], [2.09, 9.519, 21.788], [0.848, 2.521, 23.377], [7.387, 7.777, 23.766], [3.317, 0.252, 14.914], [7.387, 4.27, 23.76], [4.944, 4.275, 23.803], [4.597, 0.576, 18.697], [4.944, 7.769, 23.805], [4.623, 2.523, 21.99], [8.162, 7.757, 20.229], [8.67, 0.808, 20.129], [8.606, 4.253, 20.118], [6.082, 4.257, 19.869], [5.944, 6.43, 18.284], [6.093, 2.522, 23.383], [9.866, 9.521, 21.997], [4.605, 4.144, 18.389], [6.017, 5.678, 14.201], [7.308, 2.566, 19.586], [4.946, 0.774, 23.805], [7.339, 6.03, 21.805], [6.091, 9.521, 23.386], [3.192, 9.66, 18.127], [3.253, 7.78, 20.052], [9.907, 0.934, 17.972], [0.842, 6.022, 23.379], [1.957, 2.482, 19.674], [1.8, 9.516, 19.611], [0.451, 9.562, 17.78], [3.504, 7.772, 22.274], [6.087, 6.022, 23.386], [3.64, 4.146, 16.473], [6.072, 1.006, 19.917], [8.752, 7.773, 22.288], [5.347, 0.883, 16.822], [7.337, 9.523, 21.801], [7.35, 5.936, 19.658], [4.622, 6.024, 21.986], [10.2, 4.275, 23.808], [3.315, 4.266, 20.126], [2.141, 7.775, 23.752], [5.619, 9.18, 18.936], [9.868, 6.025, 21.993], [2.002, 5.996, 19.709], [7.487, 9.622, 19.511], [3.204, 0.667, 20.224], [3.508, 4.273, 22.271], [6.242, 3.002, 17.717], [8.408, 8.52, 17.881], [2.094, 2.524, 21.788], [2.584, 7.633, 16.667], [2.141, 4.269, 23.746], [4.284, 7.835, 18.052], [3.509, 0.772, 22.272], [8.755, 4.274, 22.286], [10.201, 0.773, 23.806], [9.87, 2.525, 21.994], [0.846, 9.519, 23.378], [0.701, 7.694, 19.604], [8.758, 0.773, 22.283], [2.141, 0.77, 23.742], [0.84, 4.886, 15.303], [10.15, 7.65, 17.831], [2.091, 6.028, 21.793], [10.198, 7.77, 23.81], [7.343, 2.528, 21.799], [0.149, 6.179, 13.148], [7.529, 4.393, 13.65], [4.785, 7.832, 13.329], [2.738, 2.694, 14.703], [1.418, 9.351, 15.365], [7.72, 0.748, 10.56], [7.822, 0.464, 17.904], [0.787, 0.77, 19.642], [3.465, 5.918, 18.271], [7.659, 2.778, 14.73], [2.438, 5.707, 16.282], [10.01, 4.257, 18.444], [7.257, 7.044, 16.257], [5.068, 10.07, 15.365], [0.82, 4.273, 19.979], [10.297, 7.338, 15.695], [0.727, 2.638, 17.95], [8.706, 2.77, 17.956], [8.942, 0.787, 13.653], [8.797, 5.886, 18.105]]}, "structure_after_r2SCAN": {"cell_angstrom": [10.5, 10.5, 29.0], "elements": "O O O O Si O O Si Si Si O O Si O O O O Si Si O O O O O Si Si O Si O O O O O Si Si Si O Si Si Si Si O O O O O O Si O O O O O O O O O O Si Si Si O O Si O O Si O O O Si O O O O O Hf O O Hf O O O O Hf O O O O O O O Hf O Hf O Hf O O Hf O O Hf Hf Hf Hf O Hf Hf O O Hf O O Hf O O O O O O Hf Hf O Hf O O O O O Hf Hf Hf O O Hf O Hf O O Hf O O O O Sn O Sr Sr O O O O O Sn Sn Sr Sn O O O O Sr O", "tags": "10110100000110001001000101100101011111111000110110010101111011101001000121111222212212211111221112221112111221121212212121112112121222221221122211111111111111111111", "positions_angstrom": [[10.489, 5.504, 10.387], [8.428, 9.501, 7.336], [1.297, 2.537, 9.471], [5.472, 8.021, 16.056], [6.46, 1.243, 5.86], [10.043, 1.774, 11.18], [7.334, 5.438, 5.577], [0.918, 10.482, 6.374], [5.293, 10.36, 8.105], [8.407, 6.592, 6.035], [3.147, 2.494, 5.943], [9.163, 4.181, 12.217], [6.758, 9.996, 10.437], [2.041, 4.934, 5.913], [6.105, 4.55, 7.827], [6.341, 0.931, 7.452], [5.396, 10.486, 9.69], [0.314, 2.493, 8.187], [7.405, 8.448, 8.032], [1.879, 9.898, 10.163], [0.814, 1.424, 7.097], [8.409, 8.034, 5.205], [5.873, 8.886, 7.643], [4.803, 5.654, 9.44], [0.693, 5.272, 6.781], [4.79, 8.766, 11.998], [6.648, 3.779, 11.914], [3.574, 0.929, 5.988], [9.287, 2.164, 8.58], [4.262, 2.93, 12.864], [3.861, 0.274, 7.464], [0.936, 9.805, 12.822], [2.281, 0.068, 5.476], [0.69, 9.401, 9.195], [4.815, 6.134, 13.549], [10.516, 4.94, 11.918], [1.165, 5.481, 17.677], [0.989, 6.475, 9.593], [9.195, 1.179, 9.906], [10.471, 5.765, 14.656], [2.047, 10.25, 11.776], [7.872, 6.982, 7.528], [10.147, 10.115, 5.426], [5.003, 0.852, 5.19], [6.231, 9.538, 11.889], [0.313, 7.924, 9.676], [0.218, 3.897, 7.446], [5.08, 3.637, 11.768], [3.457, 5.887, 14.276], [9.927, 5.966, 6.01], [1.153, 6.205, 8.009], [4.58, 7.839, 10.699], [7.592, 0.254, 5.2], [3.553, 9.741, 12.117], [3.555, 4.084, 7.954], [4.847, 3.204, 10.173], [4.526, 5.45, 11.936], [7.224, -0.182, 14.732], [1.081, 2.4, 11.081], [6.264, 4.364, 6.195], [4.006, 6.352, 10.591], [9.906, 10.316, 9.483], [2.42, 6.382, 10.373], [4.898, 4.13, 8.867], [2.102, 1.397, 11.79], [6.743, 2.852, 5.745], [3.355, 4.049, 6.328], [1.2, 3.793, 11.87], [0.94, 9.397, 7.578], [4.732, 4.597, 5.64], [8.635, 9.6, 5.727], [7.457, 8.754, 9.64], [4.98, 9.252, 21.779], [10.003, 0.658, 15.798], [3.901, 2.139, 18.206], [8.911, 5.283, 14.75], [7.517, 1.438, 16.247], [7.749, 0.505, 23.539], [2.451, 9.25, 21.573], [1.209, 2.252, 23.161], [7.749, 7.508, 23.55], [3.622, -0.081, 14.722], [7.749, 4.0, 23.545], [5.306, 4.006, 23.587], [4.922, 0.328, 18.493], [5.306, 7.5, 23.59], [4.984, 2.254, 21.774], [8.528, 7.484, 19.998], [9.024, 0.536, 19.89], [8.944, 3.986, 19.901], [6.419, 3.979, 19.668], [6.24, 6.159, 18.108], [6.454, 2.252, 23.168], [10.228, 9.251, 21.782], [4.934, 3.914, 18.203], [6.233, 5.567, 14.065], [7.633, 2.287, 19.39], [5.307, 0.504, 23.59], [7.7, 5.76, 21.59], [6.453, 9.252, 23.171], [3.514, 9.431, 17.923], [3.596, 7.526, 19.835], [10.229, 0.676, 17.798], [1.204, 5.752, 23.164], [2.296, 2.227, 19.47], [2.132, 9.266, 19.42], [0.754, 9.298, 17.647], [3.866, 7.502, 22.059], [6.448, 5.753, 23.171], [3.98, 3.968, 16.252], [6.412, 0.724, 19.714], [9.113, 7.504, 22.072], [5.599, 0.648, 16.572], [7.699, 9.254, 21.586], [7.668, 5.669, 19.463], [4.983, 5.754, 21.771], [10.561, 4.006, 23.592], [3.66, 4.008, 19.913], [2.502, 7.505, 23.537], [5.942, 8.931, 18.693], [10.229, 5.756, 21.778], [2.315, 5.737, 19.526], [7.794, 9.362, 19.312], [3.547, 0.419, 20.005], [3.869, 4.003, 22.056], [6.534, 2.726, 17.523], [8.711, 8.312, 17.685], [2.456, 2.255, 21.573], [2.793, 7.4, 16.568], [2.502, 3.999, 23.53], [4.566, 7.577, 17.873], [3.871, 0.502, 22.056], [9.117, 4.004, 22.071], [10.562, 0.504, 23.59], [10.232, 2.256, 21.778], [1.208, 9.25, 23.163], [1.042, 7.432, 19.451], [9.119, 0.503, 22.068], [2.502, 0.5, 23.527], [1.072, 4.67, 15.142], [10.433, 7.398, 17.725], [2.453, 5.759, 21.577], [10.56, 7.5, 23.594], [7.704, 2.258, 21.584], [0.302, 6.068, 13.052], [7.705, 4.196, 13.541], [4.978, 7.759, 13.252], [3.08, 2.32, 14.772], [1.658, 9.132, 15.262], [7.763, 0.767, 10.54], [8.118, 0.237, 17.691], [1.128, 0.531, 19.448], [3.754, 5.654, 18.07], [7.863, 2.525, 14.522], [2.688, 5.477, 16.134], [10.32, 3.99, 18.248], [7.564, 6.862, 16.11], [5.377, 9.763, 15.175], [1.149, 4.003, 19.778], [10.511, 7.116, 15.582], [1.048, 2.383, 17.741], [9.022, 2.517, 17.738], [9.253, 0.526, 13.552], [9.096, 5.627, 17.914]]}, "run_times": ["melt and quench of 2 cells with the learned potential PET-MAD, 64 runs (164 atoms): 2,154 to 6,388 s each on 4 vCPUs (AMD EPYC, Intel Xeon).", "r²SCAN relaxation, 127 runs (164 atoms): 113 to 1,072 s each on 16 vCPUs (AMD EPYC, Intel Xeon).", "HSE06 single point, 3 runs (164 atoms): 432 to 1,224 s each on 16 vCPUs (AMD EPYC, Intel Xeon)."]}